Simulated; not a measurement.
{"formula": "FeAs2", "space_group": "Pnnm", "property": "band gap", "method": {"name": "HSE06, without phonons or spin–orbit coupling, but for the values that name the coupling", "program": "dft", "known_error": "In our tests on eight compounds of Cr, Fe, Co or Ni without moments, HSE06's gap was always wider than the measured one, by 0.5 to 2.3 eV, about as much as it lay above plain r²SCAN's."}, "notes": ["If this gap lies between the filled and the empty d levels of Fe, HSE06 may overstate it, since in pyrite it sets such levels over 1 eV farther apart than GW does (Zhang and Jiang, 2021, Front. Chem. 9, 747972).", "HSE06's band edges were sought on its k-mesh, at points where the ground state's bands lie at or near their edges, and where its own levels pointed to a narrower gap. So a place that symmetry doesn't fix is usually taken from those bands, and is only rough.", "Coordinates of k are in the reciprocal axes of the conventional cell."], "structure": {"cell": {"a": 5.25, "b": 5.966, "c": 2.873}, "sites": [["Fe", "2a", 0, 0, 0], ["As", "4g", 0.1787, 0.363, 0]], "relaxed_in": "r²SCAN", "starting_structure": "a measured one from the Crystallography Open Database"}, "values": {"band_gap_eV": 1.31, "gap_type": "indirect", "valence_top_at": "zone-boundary point k = (0.5, 0.5, 0.5)", "conduction_bottom_at": "near k = (0, 0, 0.27)", "least_direct_gap_eV": 1.74, "least_direct_gap_at": "near k = (0, 0.4, 0.3)", "band_gap_with_spin_orbit_eV": 1.29}, "measured": ["The measured band gap is 0.2 eV, above 200 K, from thermally activated resistivity, on a single crystal, taken here to be of the form with space group Pnnm (Sun et al., arXiv:0910.0784, 2009).", "A measured gap includes the effects of vibrations and of spin–orbit coupling, which usually narrow it, and an optical one is lower again by the exciton's binding. Where the gap is indirect, a value that isn't said to be direct or indirect may be the lowest direct gap.", "Measured: band gap 0.2 eV (marcasite/loellingite type, 300 to 550 K, thermal gap, from slope Eg/2kT, resistivity vs temperature).", "Measured: band gap 0.22 eV (marcasite/loellingite type, thermal gap, from slope Eg/2kT, intrinsic above 170 K, resistivity vs temperature).", "Measured: band gap 0.2 eV (marcasite)."], "ground_state": {"method": "r²SCAN", "program": "dft", "energy_above_hull_meV_per_atom": 0, "band_gap_eV": 0.51, "magnetic_order": "none"}, "notes_on_the_results": {"notes": ["The gap with spin–orbit coupling is HSE06's, less the 0.02 eV that the coupling takes from the gap in r²SCAN on this structure."]}, "run_times": {"this_property": ["HSE06 single point with band energies (6 atoms, 250 k-points, bands at 5 k-points): 81 s on 16 vCPUs (AMD EPYC).", "r²SCAN+SOC single point with band energies (6 atoms, 168 k-points, with a search for the band edges): 45 s on 16 vCPUs (AMD EPYC).", "Together these used 34 vCPU-minutes.", "Of these, the runs added for a study of the band edges with spin–orbit coupling used 12 vCPU-minutes."]}}